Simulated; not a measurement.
{"formula": "LiLa2HO3", "space_group": "Immm", "property": "Seebeck coefficient against doping and temperature", "of": {"carriers": "electrons"}, "method": {"name": "Boltzmann equation at a constant relaxation time, on r²SCAN's bands with spin–orbit coupling", "program": "The DFT code and BoltzTraP2 26.3.1", "known_error": "In our only tests with gaps over 1 eV in r²SCAN, on three oxides and TiCoSb, whose gaps reach 2.2 eV, it fell short of all 14 measured coefficients, typically by a third."}, "notes": ["BoltzTraP2 interpolated the bands from 229 k-points that symmetry leaves distinct, and misses further points near the edges by about 1 meV.", "Each mass is that of one parabolic band with as many electrons and the same conductivity or Seebeck coefficient.", "While one sign of carrier conducts, the coefficient depends on how the relaxation time changes with energy, and not on its length. The second set of values has scattering in proportion to the density of states, which in doped crystals missed measurements by more, nearly always falling short, and sometimes had the wrong sign.", "The highest power factor is sought among the dopings of 10¹⁷ to 10²¹ per cm³ that give the coefficient the carriers' own sign, and leave the Fermi level within 0.5 eV of the gap.", "Doping only moves the Fermi level in the static crystal's bands, which is crude at 10²¹ per cm³. Phonon drag and polarons are left out, and whether the crystal can be so doped or so heated isn't calculated.", "The remaining notes are on the crystal's structure and ground state.", "The gap in r²SCAN is typically 20 to 30% too narrow, by our tests."], "caution": "Some of these results are doubtful; see the notes after them.", "values": {"net_doping_per_cm3": [1e+18, 1e+19, 1e+20, 1e+21], "seebeck_coefficient_microvolt_per_K": {"300 K": [-521, -325, -147, -28], "600 K": [-607, -409, -217, -55], "900 K": [-651, -453, -257, -79]}, "seebeck_coefficient_with_scattering_by_density_of_states_microvolt_per_K": {"300 K": [-461, -267, -107, -24], "600 K": [-567, -370, -187, -48], "900 K": [-623, -426, -234, -69]}, "seebeck_coefficient_by_axis_microvolt_per_K": {"a": {"300 K": [-528, -332, -153, -28], "600 K": [-613, -415, -222, -55], "900 K": [-655, -457, -261, -79]}, "b": {"300 K": [-528, -332, -154, -29], "600 K": [-614, -416, -223, -56], "900 K": [-656, -458, -262, -80]}, "c": {"300 K": [-476, -279, -87, 17], "600 K": [-534, -335, -137, 25], "900 K": [-566, -368, -168, 19]}}, "conductivity_over_relaxation_time_1e18_per_ohm_m_s": {"300 K": [0.037, 0.37, 3.5, 29], "600 K": [0.034, 0.34, 3.3, 28], "900 K": [0.032, 0.32, 3.1, 28]}, "conductivity_over_relaxation_time_by_axis_1e18_per_ohm_m_s": {"a": {"300 K": [0.052, 0.52, 5.1, 45], "600 K": [0.05, 0.5, 5.0, 45], "900 K": [0.048, 0.48, 4.8, 44]}, "b": {"300 K": [0.045, 0.45, 4.4, 39], "600 K": [0.043, 0.43, 4.2, 39], "900 K": [0.042, 0.42, 4.1, 38]}, "c": {"300 K": [0.015, 0.14, 1.0, 1.1], "600 K": [0.0082, 0.08, 0.64, 1.1], "900 K": [0.0053, 0.052, 0.44, 1.1]}}, "fermi_level_above_the_conduction_band_bottom_eV": {"300 K": [-0.09, -0.03, 0.05, 0.29], "600 K": [-0.24, -0.12, 0.01, 0.29], "900 K": [-0.41, -0.23, -0.04, 0.28]}, "conductivity_mass_in_electron_masses": {"300 K": [0.76, 0.76, 0.8, 0.99], "600 K": [0.83, 0.84, 0.86, 1.0], "900 K": [0.89, 0.89, 0.9, 1.0]}, "seebeck_mass_in_electron_masses": {"300 K": [1.2, 1.2, 1.3, 0.92], "600 K": [1.2, 1.2, 1.2, 0.93], "900 K": [1.1, 1.1, 1.1, 0.91]}, "highest_power_factor_over_relaxation_time_1e10_W_per_m_K2_s": {"300 K": 7.6, "600 K": 17, "900 K": 25}, "doping_at_that_power_factor_per_cm3": {"300 K": 1e+20, "600 K": 2e+20, "900 K": 3e+20}, "seebeck_coefficient_at_that_power_factor_microvolt_per_K": {"300 K": -139, "600 K": -159, "900 K": -166}, "gap_of_these_bands_eV": 2.37}, "structure": {"cell": {"a": 3.569, "b": 3.77, "c": 12.906}, "sites": [["Li", "2a", 0, 0, 0], ["La", "4i", 0, 0, 0.3636], ["O", "2d", 0.5, 0, 0.5], ["O", "4i", 0, 0, 0.1768], ["H", "2b", 0, 0.5, 0.5]], "relaxed_in": "r²SCAN", "starting_structure": "a calculated one from the Materials Project"}, "ground_state": {"method": "r²SCAN", "program": "dft", "energy_above_hull_meV_per_atom": 0, "magnetic_order": "none"}, "notes_on_the_results": {"notes": ["The bands have a gap of 2.37 eV, against a gap of 2.36 eV without spin–orbit coupling. r²SCAN puts empty f bands too low and filled ones too high, so these results would be unreliable if the narrow f bands of La lay near a band edge, which this calculation doesn't tell.", "Within 0.3 eV of their bottom, the conduction bands have minima at a point near k = (0, 0, 0.54) (2 valleys). Here k is in the reciprocal axes of the conventional cell. Valleys with a barrier of under 15 meV between them count as one.", "The values without an axis are for grains of all orientations side by side. It can conduct under 5% as well along c as it does at best, so the coefficient there is of little use."]}, "run_times": {"this_property": ["r²SCAN+SOC single point with band energies, 2 runs (7 atoms, 100 k-points): 7 s (bands at 148 k-points) and 10 s (bands at 93 k-points) on 16 vCPUs (AMD EPYC).", "r²SCAN+SOC single point with band energies (7 atoms, 100 k-points, bands at 28 k-points): 14 s on 4 vCPUs (Intel Xeon).", "BoltzTraP2, band interpolation and Boltzmann transport (7 atoms, 4 bands, 229 irreducible k-points): 5 s on 4 vCPUs (AMD EPYC).", "BoltzTraP2, band interpolation and search for valleys (7 atoms, 4 bands, 229 irreducible k-points): 3 s on 4 vCPUs (AMD EPYC).", "Together these used 6.0 vCPU-minutes."]}}